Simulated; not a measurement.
{"formula": "Na2AgAsS4", "space_group": "I-4", "property": "band gap", "method": {"name": "HSE06, without phonons or spin–orbit coupling, but for the values that name the coupling", "program": "dft", "known_error": "In our tests on 80 compounds of Cu or Ag, HSE06 missed the measured gap by 0.35 eV on average, and was usually too narrow."}, "notes": ["Coordinates of k are in the reciprocal axes of the conventional cell."], "caution": "The crystal's structure or ground state is in some doubt; see the notes after the results.", "structure": {"cell": {"a": 7.064, "c": 7.253}, "sites": [["Na", "2a", 0, 0, 0], ["Na", "2c", 0, 0.5, 0.25], ["Ag", "2b", 0, 0, 0.5], ["As", "2d", 0, 0.5, 0.75], ["S", "8g", 0.1687, 0.31, 0.5797]], "relaxed_in": "r²SCAN+rVV10", "starting_structure": "a calculated one from the Alexandria database"}, "values": {"band_gap_eV": 2.14, "gap_type": "direct", "valence_top_at": "zone-boundary point k = (0, 0, 1)", "conduction_bottom_at": "zone-boundary point k = (0, 0, 1)", "least_direct_gap_eV": 2.14, "band_gap_with_spin_orbit_eV": 2.13}, "ground_state": {"method": "r²SCAN+rVV10", "program": "dft", "energy_above_hull_meV_per_atom": 30, "band_gap_eV": 1.4, "magnetic_order": "none"}, "notes_on_the_results": {"notes": ["The gap with spin–orbit coupling is HSE06's, less the 0.01 eV that the coupling takes from the gap in r²SCAN on this structure.", "The remaining notes are on the crystal's structure and ground state.", "The crystal's relaxation moved far from the starting structure."]}, "run_times": {"this_property": ["HSE06 single point with band energies (8 atoms, 108 k-points, bands at 2 k-points): 35 s on 16 vCPUs (Intel Xeon).", "r²SCAN single point, 2 runs (8 atoms): 13 s (4×4×4 k-mesh) and 20 s (6×6×6 k-mesh) on 4 vCPUs (Intel Xeon).", "r²SCAN single point with band energies, 2 runs (8 atoms, 4×4×4 k-mesh): 11 s (bands at 3 k-points) and 23 s (bands at 54 k-points) on 4 vCPUs (Intel Xeon).", "r²SCAN+SOC single point with band energies (8 atoms, 4×4×4 k-mesh, with a search for the band edges over many further k-points): 26 s on 16 vCPUs (Intel Xeon).", "Together these used 21 vCPU-minutes.", "Of these, the runs added for a study of the band edges with spin–orbit coupling (methods run: r²SCAN, r²SCAN+SOC) used 11 vCPU-minutes.", "A calculation may also rest on runs that weren't added for it."]}}